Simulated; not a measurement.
{"material": "amorphous SiO₂/largely crystalline HfO₂ with an oxide layer of 50% Cs and 50% Sc", "family": "dipole layers between amorphous silica and largely crystalline hafnia", "design": {"dopant": "Cs", "codopant": "Sc", "share": 50}, "added_cations_1e14_per_cm2": {"Cs": 3.63, "Sc": 3.63}, "method": "Learned potentials made this structure. NEP89 quenched the two films, and PET-MAD relaxed them, and then, with every mass set to 25 u, melted the middle of the stack at 5000 K, held it at 3200 K for 4.5 ps, cooled it to 1400 K in 9 ps and then to 100 K, and relaxed it. r²SCAN at 500 eV (PAW, Γ point, dipole correction) then relaxed it for up to 12 steps, towards 0.12 eV/Å. Atoms tagged 0 stayed where the potentials put them, and those tagged 2 moved as one body. The undoped stacks' and crystalline oxides' values were calculated beforehand in the DFT code, with the same PAW files. A threshold shift is the vacuum step of a blank, which is the same stack with a layer of HfO₂, less this stack's.", "check_against_measurements": "This method missed its check: for six elements, differences between mean shifts were 0.32 V off, where 0.25 was allowed and predicting no change gives 0.44. That supports a large change's direction, and not its size. The other quantities are unchecked. No measured shift was compared for Cs. Measured with Sc alone, in other stacks: −0.05 V for a whole film of its oxide, with fixed charge taken out (Adachi et al., ECS Transactions 11(4), 157, 2007).", "limits": "There is no silicon channel, gate metal or fixed charge, and the layer was put at the interface by hand. The potentials have no explicit long-range electrostatics. PET-MAD's energies favour large dipoles more than r²SCAN's do, so it probably exaggerates differences between layers. The slab's free faces can set its gap. The melt's height is fixed by an assumed volume for each oxide, which the added thickness mostly repeats.", "note": "This is one small glass. Its step scatters from glass to glass by 0.6 to 1.2 V, depending on the layer, so only the mean of many is a prediction. A state's shares are as the DFT code divides it among the atoms, and another division would give other shares.", "zero_of_the_shifts": "The blank only adds HfO₂ to HfO₂, which should shift nothing, yet its vacuum step lies 0.26 ± 0.05 V from that of the stack with no layer, for an unknown cause. So the zero of these shifts is unsure by about that much, and those from the blank were mostly more negative than the measured ones.", "threshold_shift_of_all_cells_V": {"mean": -1.004, "standard_error": 0.094, "cells": 127, "mean_from_the_stack_with_no_layer": -0.738}, "r2SCAN": {"vacuum_step_hafnia_less_silica_eV": 0.329, "slab_gap_eV": 3.751, "highest_filled_state_shares": {"Si": 0.06, "O": 0.93, "Hf": 0.0, "Sc": 0.0, "Cs": 0.01}, "lowest_empty_state_shares": {"Si": 0.38, "O": 0.6, "Hf": 0.0, "Sc": 0.0, "Cs": 0.01}, "threshold_shift_V": -0.95, "largest_force_left_eV_per_angstrom": 0.303, "dopants": {"Cs": {"effective_coordination_number": 7.11, "oxygen_bond_angstrom": 3.119, "share_of_its_oxygens_on_Si": 0.73, "share_of_its_oxygens_on_Hf": 0.37}, "Sc": {"effective_coordination_number": 5.22, "oxygen_bond_angstrom": 2.102, "share_of_its_oxygens_on_Si": 0.4, "share_of_its_oxygens_on_Hf": 0.7}}, "Si_O_Si_bridges": 43, "oxygens_on_one_Si": 10, "O_O_bonds": 0}, "structure_from_the_learned_potentials": {"cell_angstrom": [10.5, 10.5, 30.0], "elements": "Si O O Si Si O O O O Si O O O Si O Si O Si O O O O Si O Si Si Si Si O O Si O O O Si Si Si Si O O O O Si O O O Si O O O O O O O O Si O O O O O O O O O Si O Si O Si O Si O O O Hf O O Hf O Hf Hf Hf O O Hf Hf O Hf O O O Hf O Hf O O O O O Hf Hf O O Hf O Hf O O O O O O Hf Hf O O Hf O O O O O Hf O Hf O O O Hf O Hf O O O Hf Hf O O Hf O O O O Sc O O O Cs O Cs Sc O Sc O O Cs Cs O Sc", "tags": "0111101011101010110111000111001100110100100001010011111111011110001000012122112121212112222112111121222122111121111221221211222222122112121121211111111111111111", "positions_angstrom": [[6.169, 8.598, 8.704], [0.266, 0.102, 12.18], [9.771, 3.113, 10.036], [9.661, 9.971, 11.196], [9.031, 5.083, 13.833], [3.147, 6.063, 6.945], [1.146, 3.355, 12.004], [7.966, 6.501, 6.201], [5.478, 8.151, 10.132], [8.062, 7.651, 12.332], [7.736, 4.454, 14.623], [3.481, 0.656, 8.364], [6.472, 7.6, 12.561], [1.668, 5.991, 7.635], [5.248, 9.931, 12.288], [1.436, 3.488, 6.335], [1.978, 9.734, 16.363], [2.464, 0.73, 15.748], [7.749, 8.847, 8.895], [2.747, 5.262, 11.269], [5.007, 1.324, 10.364], [1.46, 7.482, 11.66], [9.06, 3.06, 6.681], [9.16, 4.525, 7.326], [2.323, 1.757, 8.552], [10.301, 3.976, 11.309], [7.161, 4.792, 16.181], [1.585, 6.228, 10.656], [2.502, 4.258, 5.322], [5.231, 5.897, 5.544], [8.854, 7.879, 9.579], [9.123, 4.183, 12.418], [0.892, 1.212, 9.074], [1.892, 6.64, 9.114], [5.256, 8.467, 11.798], [2.6, 4.062, 12.386], [6.396, 6.218, 6.688], [1.718, 0.256, 12.881], [6.425, 4.864, 7.626], [9.197, 1.808, 7.714], [8.776, 6.657, 13.385], [5.918, 7.503, 7.544], [6.14, 3.351, 7.049], [2.119, 2.193, 7.0], [5.834, 2.175, 8.118], [2.896, 2.699, 9.736], [3.899, 4.96, 5.972], [2.315, 9.338, 13.292], [10.445, 3.09, 5.741], [4.702, 3.563, 6.3], [1.621, 1.018, 14.33], [2.739, 4.402, 13.903], [0.191, 5.42, 10.692], [10.37, 4.917, 14.679], [3.964, 7.559, 12.312], [3.634, 1.915, 10.998], [3.915, 3.104, 12.047], [9.101, 0.667, 10.22], [7.493, 2.953, 6.166], [8.524, 4.638, 17.116], [8.263, 7.04, 10.831], [10.073, 8.807, 10.112], [4.015, 1.121, 15.555], [9.209, 6.753, 8.532], [0.376, 6.528, 6.714], [5.028, 0.92, 8.783], [8.604, 9.211, 12.215], [9.854, 1.72, 9.197], [5.696, 10.062, 8.283], [9.309, 6.097, 7.084], [1.32, 4.409, 7.695], [2.46, 7.778, 12.919], [7.429, 10.242, 22.86], [3.968, 3.681, 18.962], [2.176, 2.506, 24.625], [5.68, 3.878, 23.15], [6.714, 6.348, 16.181], [0.469, 8.884, 18.855], [3.931, 6.461, 24.253], [1.347, 6.416, 17.231], [2.179, 3.876, 23.152], [5.637, 10.156, 19.042], [9.179, 9.128, 23.153], [7.528, 0.808, 19.0], [5.682, 5.316, 24.676], [7.369, 2.179, 20.584], [0.518, 7.684, 20.603], [7.428, 7.716, 22.669], [0.431, 6.463, 24.253], [0.426, 7.715, 22.668], [9.179, 7.757, 24.626], [5.624, 1.119, 20.718], [0.687, 8.25, 16.968], [5.681, 0.066, 24.676], [2.315, 5.022, 18.611], [1.97, 6.432, 20.118], [4.081, 6.234, 18.831], [9.206, 3.665, 20.919], [2.176, 7.756, 24.628], [9.337, 8.327, 16.539], [2.178, 9.127, 23.154], [7.431, 6.462, 24.252], [3.924, 7.715, 22.669], [7.853, 8.749, 19.081], [0.43, 1.213, 24.25], [0.429, 10.24, 22.862], [0.483, 2.45, 20.474], [5.737, 8.871, 20.779], [2.238, 1.17, 20.406], [0.433, 4.009, 18.942], [0.426, 2.464, 22.666], [4.249, 1.168, 18.555], [3.758, 9.146, 19.035], [8.971, 4.78, 19.099], [7.449, 7.487, 20.554], [9.179, 0.066, 24.676], [3.923, 2.464, 22.667], [5.632, 4.994, 19.44], [0.431, 4.992, 22.863], [2.18, 0.065, 24.677], [2.187, 3.622, 20.993], [5.677, 2.507, 24.622], [2.178, 8.787, 21.101], [3.854, 7.655, 20.393], [2.182, 5.314, 24.678], [3.93, 1.213, 24.251], [9.177, 2.507, 24.622], [3.93, 4.991, 22.863], [5.677, 7.757, 24.624], [9.18, 3.878, 23.15], [9.38, 6.433, 20.252], [7.43, 1.214, 24.249], [3.929, 10.24, 22.863], [9.181, 1.16, 20.962], [7.282, 3.645, 19.21], [5.679, 9.128, 23.152], [3.931, 2.293, 20.515], [7.425, 2.467, 22.666], [5.584, 3.671, 21.044], [9.217, 10.303, 19.526], [9.181, 5.316, 24.676], [9.27, 8.908, 21.079], [7.43, 4.993, 22.86], [2.079, 1.64, 17.041], [1.713, 5.326, 15.301], [7.256, 6.219, 18.891], [2.769, 4.294, 16.753], [5.933, 3.767, 16.58], [6.277, 1.544, 13.739], [0.197, 1.042, 18.906], [4.618, 8.252, 15.32], [7.494, 7.832, 17.276], [5.648, 6.384, 20.862], [2.278, 0.222, 18.664], [6.145, 9.287, 17.327], [2.668, 0.875, 11.728], [5.978, 4.984, 10.725], [9.722, 2.126, 16.223], [2.079, 7.04, 14.296], [4.106, 2.729, 16.982]]}, "structure_after_r2SCAN": {"cell_angstrom": [10.5, 10.5, 30.0], "elements": "Si O O Si Si O O O O Si O O O Si O Si O Si O O O O Si O Si Si Si Si O O Si O O O Si Si Si Si O O O O Si O O O Si O O O O O O O O Si O O O O O O O O O Si O Si O Si O Si O O O Hf O O Hf O Hf Hf Hf O O Hf Hf O Hf O O O Hf O Hf O O O O O Hf Hf O O Hf O Hf O O O O O O Hf Hf O O Hf O O O O O Hf O Hf O O O Hf O Hf O O O Hf Hf O O Hf O O O O Sc O O O Cs O Cs Sc O Sc O O Cs Cs O Sc", "tags": "0111101011101010110111000111001100110100100001010011111111011110001000012122112121212112222112111121222122111121111221221211222222122112121121211111111111111111", "positions_angstrom": [[6.169, 8.598, 8.704], [0.25, 0.211, 12.123], [9.83, 3.137, 9.971], [9.664, 10.013, 11.161], [9.158, 5.161, 13.611], [3.147, 6.063, 6.945], [1.189, 3.423, 11.97], [7.966, 6.501, 6.201], [5.48, 8.116, 10.124], [8.082, 7.706, 12.287], [7.844, 4.622, 14.418], [3.481, 0.656, 8.364], [6.502, 7.655, 12.57], [1.668, 5.991, 7.635], [5.228, 9.969, 12.156], [1.436, 3.488, 6.335], [2.52, 10.123, 15.98], [2.859, 1.126, 15.355], [7.749, 8.847, 8.895], [2.818, 5.273, 11.142], [5.045, 1.401, 10.338], [1.504, 7.475, 11.695], [9.06, 3.06, 6.681], [9.16, 4.525, 7.326], [2.323, 1.757, 8.552], [10.356, 4.011, 11.229], [7.568, 5.362, 15.898], [1.63, 6.253, 10.654], [2.502, 4.258, 5.322], [5.231, 5.897, 5.544], [8.865, 7.895, 9.563], [9.114, 4.204, 12.252], [0.892, 1.212, 9.074], [1.892, 6.64, 9.114], [5.266, 8.472, 11.786], [2.636, 4.16, 12.337], [6.396, 6.218, 6.688], [1.765, 0.406, 12.681], [6.425, 4.864, 7.626], [9.197, 1.808, 7.714], [8.953, 6.744, 13.222], [5.918, 7.503, 7.544], [6.14, 3.351, 7.049], [2.119, 2.193, 7.0], [5.834, 2.175, 8.118], [2.947, 2.782, 9.638], [3.899, 4.96, 5.972], [2.342, 9.5, 13.12], [10.445, 3.09, 5.741], [4.702, 3.563, 6.3], [1.858, 1.319, 14.021], [2.817, 4.764, 13.763], [0.222, 5.473, 10.662], [10.548, 4.952, 14.337], [3.988, 7.594, 12.4], [3.661, 2.001, 10.921], [3.881, 3.114, 12.054], [9.066, 0.688, 10.191], [7.493, 2.953, 6.166], [9.016, 5.145, 16.638], [8.231, 7.078, 10.793], [10.084, 8.832, 10.097], [4.341, 1.669, 15.057], [9.209, 6.753, 8.532], [0.376, 6.528, 6.714], [5.028, 0.92, 8.783], [8.605, 9.27, 12.176], [9.854, 1.72, 9.197], [5.696, 10.062, 8.283], [9.309, 6.097, 7.084], [1.32, 4.409, 7.695], [2.479, 7.927, 12.92], [7.921, 10.788, 22.277], [4.425, 4.086, 18.494], [2.668, 3.053, 24.042], [6.172, 4.424, 22.567], [7.35, 6.93, 15.586], [0.955, 9.359, 18.275], [4.423, 7.008, 23.67], [1.498, 6.773, 17.025], [2.671, 4.423, 22.569], [6.159, 10.609, 18.459], [9.67, 9.675, 22.57], [8.024, 1.341, 18.394], [6.174, 5.863, 24.093], [7.86, 2.685, 20.028], [1.002, 8.221, 20.024], [7.92, 8.263, 22.085], [0.923, 7.01, 23.67], [0.918, 8.262, 22.085], [9.671, 8.304, 24.043], [6.149, 1.564, 20.15], [1.162, 8.603, 16.368], [6.173, 0.613, 24.092], [2.73, 5.379, 18.442], [2.47, 6.922, 19.778], [4.468, 6.645, 18.348], [9.694, 4.183, 20.403], [2.668, 8.303, 24.045], [9.839, 8.949, 15.968], [2.67, 9.674, 22.571], [7.923, 7.009, 23.669], [4.416, 8.262, 22.086], [8.207, 9.303, 18.535], [0.921, 1.76, 23.667], [0.921, 10.787, 22.279], [0.928, 2.888, 19.928], [6.214, 9.375, 20.245], [2.718, 1.689, 19.91], [0.833, 4.372, 18.413], [0.917, 3.011, 22.083], [4.704, 1.58, 18.041], [4.32, 9.529, 18.446], [9.488, 5.309, 18.606], [7.879, 7.966, 19.988], [9.671, 0.613, 24.093], [4.415, 3.011, 22.084], [6.106, 5.416, 18.783], [0.923, 5.539, 22.28], [2.672, 0.612, 24.094], [2.634, 4.201, 20.342], [6.168, 3.054, 24.038], [2.659, 9.377, 20.474], [4.355, 8.108, 19.871], [2.674, 5.861, 24.094], [4.422, 1.76, 23.668], [9.668, 3.054, 24.039], [4.422, 5.538, 22.28], [6.169, 8.304, 24.041], [9.672, 4.425, 22.567], [9.843, 6.971, 19.725], [7.922, 1.761, 23.666], [4.42, 10.787, 22.28], [9.651, 1.662, 20.398], [7.833, 4.152, 18.694], [6.171, 9.675, 22.569], [4.467, 2.701, 19.987], [7.917, 3.014, 22.082], [6.085, 4.141, 20.455], [9.671, 10.788, 18.968], [9.672, 5.863, 24.093], [9.759, 9.438, 20.494], [7.922, 5.54, 22.277], [2.474, 2.054, 16.632], [1.726, 5.535, 15.246], [7.726, 6.741, 18.294], [3.059, 4.722, 16.492], [6.242, 4.702, 16.602], [6.795, 0.962, 13.84], [0.699, 1.458, 18.414], [4.704, 7.861, 15.609], [8.006, 8.436, 16.69], [6.134, 6.87, 20.248], [2.711, 0.54, 18.264], [6.611, 9.849, 16.633], [2.629, 0.9, 11.421], [6.11, 4.877, 10.917], [9.96, 2.377, 15.85], [1.996, 7.41, 14.387], [4.341, 3.162, 16.587]]}, "run_times": ["melt and quench of 2 cells with the learned potential PET-MAD, 64 runs (160 atoms): 2,066 to 4,854 s each on 4 vCPUs (AMD EPYC, Intel Xeon).", "r²SCAN relaxation, 127 runs (160 atoms): 124 to 1,353 s each on 16 vCPUs (AMD EPYC, Intel Xeon).", "HSE06 single point, 4 runs (160 atoms): 469 to 1,361 s each on 16 vCPUs (AMD EPYC, Intel Xeon)."]}